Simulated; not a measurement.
{"formula": "TeO2", "space_group": "P4_12_12", "property": "relaxed structure and ground state", "method": {"name": "rVV10", "program": "VASP 6.6.1", "in_general": "The crystal is relaxed with density functional theory in VASP, a plane-wave PAW code, using rVV10, a nonlocal van der Waals functional, with spin. DFT starts from a learned potential's guess (PET-MAD or PET-OMat) where that lies near the starting structure, and from the starting structure too where the guess goes far. A few collinear magnetic orders are tried wherever a moment survives, and the relaxation keeps the starting symmetry unless such an order lowers it. All this is at 0 K, for perfectly ordered crystals, without zero-point energy, spin–orbit coupling or a Hubbard U. VASP gives the energies, forces and stresses, and our own optimiser moves the atoms and the cell, with the stress corrected for the finite cutoff."}, "structure": {"cell": {"a": 4.918, "c": 7.59}, "sites": [["Te", "4a", 0.0219, 0.0219, 0], ["O", "8b", 0.1409, 0.2495, 0.1929]], "relaxed_in": "rVV10", "starting_structure": "a measured one from the Crystallography Open Database", "before_relaxation": {"space_group": "P4_12_12", "cell": {"a": 4.808, "c": 7.612}, "sites": [["Te", "4a", 0.0268, 0.0268, 0], ["O", "8b", 0.1386, 0.2576, 0.1862]]}}, "values": {"volume_Å3_per_atom": 15.3, "density_g_per_cm3": 5.77, "formation_energy_eV_per_atom": -1.141, "band_gap_eV": 2.75, "least_direct_gap_eV": 2.85, "magnetic_order": "none"}, "measured": ["Measured at an unlisted temperature: a = 4.808 Å and c = 7.612 Å (Journal of Physics C 21, 4611, 1988; COD 1530871). The relaxed volume is 4.3% larger. In the measured cell, the relaxed fractional coordinates put every atom within 0.07 Å of its measured place."], "notes_on_the_results": {"notes": ["Relaxed TeO₂: space group P4_12_12, 12 atoms in the primitive cell, 15.30 Å³ per atom, 5.77 g/cm³", "Neighbours: Te has 4 O (2 at 1.93 and 2 at 2.18 Å, the nearest two 103° apart). O has 2 Te at 1.93 and 2.18 Å (138° apart).", "Formation energy: −1.141 eV per atom, from trigonal Te (space group P3_121) and O₂ molecules.", "Magnetism: no moments survive from a start with parallel spins.", "Band gap (rVV10): 2.75 eV, indirect, from a point near k = (0.35, 0.02, 0.23) to a point near k = (0.26, 0.26, 0). The least direct gap is 2.85 eV, at a point near k = (0.29, 0.22, 0). Here k is in the reciprocal axes of the conventional cell."]}, "run_times": {"this_calculation": ["VASP, rVV10 single point, 2 runs (12 atoms): 37 s (36 k-points, spin-polarised, light settings) and 49 s (100 k-points) on 16 vCPUs (AMD EPYC).", "The learned potential PET-OMat, finite-difference Hessian to precondition DFT's relaxation (12 atoms): 8 s on 4 vCPUs (AMD EPYC).", "VASP, rVV10 relaxation (12 atoms, 36 k-points, 4 steps): 45 s on 16 vCPUs (AMD EPYC).", "VASP, rVV10 single point with band energies (12 atoms, 75 k-points, bands at 113 k-points): 46 s on 16 vCPUs (AMD EPYC).", "Together these used 48 vCPU-minutes."]}}